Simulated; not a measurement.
{"formula": "Ba3Au2Al2", "space_group": "Immm", "property": "relaxed structure and formation energy", "method": {"name": "r²SCAN", "program": "our DFT code", "known_error": "On alloys and other crystals with few anions or none in our tests, it missed measured formation enthalpies by 0.05 eV per atom and volumes by 1.5% on average. Its competing phases and elements may have used any of our builds. Put on one zero, their energies agreed within 0.13 meV per atom in nine of ten, but about one magnetic run in fifty ended in another state."}, "notes": ["A learned potential took the relaxation's first steps, and DFT finished it. No distortion of lower symmetry was looked for, except any that an order of spins or orbitals brings, so the crystal may be unstable against one.", "The values with spin–orbit coupling rest on a further run, with no atom moved. All the others leave it out. In our tests on six compounds, our DFT code and VASP differed by 0.01 eV per atom on average in the coupling's effect on the formation energy.", "The hull is built from a list of measured and predicted phases of these elements, in the same method. Most of those were relaxed by a learned potential and then loosely by DFT, which in a few left the potential's cell as it was.", "In our tests the cohesive energies of 22 transition metals missed by 0.4 eV per atom on average, and a compound carries its elements' errors in proportion.", "The states at the Fermi level are averaged over about 0.1 eV.", "A label such as Ba1 counts that element's sites, in the structure's order.", "The formation energy is relative to bcc Ba, fcc Au and fcc Al.", "Our list of phases has no other structure of this formula, so none was compared."], "structure": {"cell": {"a": 4.67, "b": 5.218, "c": 18.667}, "sites": [["Ba", "2a", 0, 0, 0], ["Ba", "4j", 0.5, 0, 0.1893], ["Au", "4j", 0.5, 0, 0.3696], ["Al", "4i", 0, 0, 0.4293]], "relaxed_in": "r²SCAN", "before_relaxation": {"source": "a calculated one from the Alexandria database", "space_group": "Immm", "cell": {"a": 4.653, "b": 5.155, "c": 19.316}, "sites": [["Ba", "2a", 0, 0, 0], ["Ba", "4j", 0.5, 0, 0.1866], ["Au", "4j", 0.5, 0, 0.3686], ["Al", "4i", 0, 0, 0.4315]]}}, "values": {"formation_energy_eV_per_atom": -0.53, "energy_above_hull_meV_per_atom": 80, "cohesive_energy_eV_per_atom": 3.41, "band_gap_eV": 0.0, "states_at_fermi_level_per_eV_per_atom": 0.64, "unenhanced_sommerfeld_coefficient_mJ_per_K2_per_mol_of_atoms": 1.51, "density_g_per_cm3": 6.28, "volume_Å3_per_atom": 32.49, "magnetic_order": "none", "formation_energy_with_spin_orbit_eV_per_atom": -0.544, "band_gap_with_spin_orbit_eV": 0.0, "states_at_fermi_level_with_spin_orbit_per_eV_per_atom": 0.6, "dimensions_of_bonding": 3, "is_polar": false, "nearest_neighbours_Å": {"Au–Al": 2.59, "Ba–Au": 3.37}, "neighbours": {"Ba1": "4 Au at 3.57 Å, 8 Al at 3.74 Å and 4 Ba at 4.24 Å", "Ba2": "5 Au (1 at 3.37 and 4 at 3.67 Å), 2 Al at 3.42 Å and 6 Ba (4 at 4.17 and 2 at 4.24 Å)", "Au": "2 Al at 2.59 Å (129° apart) and 7 Ba (1 at 3.37, 2 at 3.57 and 4 at 3.67 Å)", "Al": "2 Au at 2.59 Å, 1 Al at 2.64 Å and 6 Ba (2 at 3.42 and 4 at 3.74 Å)"}, "lowest_mixture_of_other_formulas": [{"formula": "BaAuAl", "space_group": "P2_13", "share_of_atoms": 0.704, "formation_energy_eV_per_atom": -0.702, "structure_is_from": "OQMD"}, {"formula": "Ba3Au", "space_group": "P6_322", "share_of_atoms": 0.204, "formation_energy_eV_per_atom": -0.436, "structure_is_from": "our own calculations"}, {"formula": "Ba4Al5", "space_group": "P6_3/mmc", "share_of_atoms": 0.092, "formation_energy_eV_per_atom": -0.292, "structure_is_from": "the Materials Project"}], "energy_above_that_mixture_meV_per_atom": 80}, "notes_on_the_results": {"notes": ["No lower state came from starting with parallel or opposed spins."]}, "run_times": {"relaxation_and_ground_state": ["The learned potential PET-MAD, first guess at the structure, which DFT may not use (7 atoms): 15 s on 4 vCPUs (AMD EPYC).", "Our DFT code, r²SCAN single point, 9 runs (7 atoms): from 10 s (200 k-points, light settings) to 23 s (200 k-points, spin-polarised, light settings) on 4 vCPUs (AMD EPYC), summing to 2.2 min.", "Our DFT code, r²SCAN single point, 3 runs (14 atoms, spin-polarised, light settings): from 12 s to 22 s (both of those: 100 k-points) on 16 vCPUs (AMD EPYC), summing to 49 s.", "Our DFT code, r²SCAN relaxation (7 atoms, 160 k-points, 6 steps): 9 s on 16 vCPUs (AMD EPYC).", "Our DFT code, r²SCAN single point with band energies (7 atoms, 240 k-points, bands at 220 k-points): 8 s on 16 vCPUs (AMD EPYC).", "Our DFT code, r²SCAN single point with density of states (7 atoms, 72 k-points, 576-point k-mesh for the density of states): 13 s on 4 vCPUs (AMD EPYC).", "Our DFT code, r²SCAN+SOC single point with density of states (7 atoms, 72 k-points, 576-point k-mesh for the density of states): 49 s on 16 vCPUs (Intel Xeon).", "Together these used 41 vCPU-minutes."]}}